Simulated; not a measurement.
{"series": "on α-cristobalite SiO₂(101) with 4.9 single silanols per nm²: Si₂Cl₆ binds at O–H and loses Cl as HCl, with or without a helper, whose own adsorption counts in energies from the gas", "what_changes": "the helping molecule", "about": "These values are gathered from the members' own records, and the series may have further members that aren't given here. A pair of members is compared in the methods that have both. The methods disagree on it if two put it in opposite orders, each by more than any stated margin, and it's otherwise too close to tell if one is within that margin. Signs are counted likewise. A percentage is null where the mean size is within the margin. Agreement between methods doesn't show that they're right.", "quantities": [{"quantity": "the barrier from the lowest earlier minimum on the surface to the saddle, in eV", "methods_and_checks": ["Plane-wave PAW DFT on slabs in VASP 6.6.1, with no zero-point terms. A learned potential proposed the structures, r²SCAN+rVV10 converged them, and any other method is a single point on those. This sort of step missed our check against measurements. Against 4 measured apparent activation energies, of silanes with silica's OH and of water with Al–CH₃, with zero-point terms added, r²SCAN+rVV10 was off by 0.27 eV on average (31% of their mean size), and too low in 2. On the same structures the error was 0.26 eV (30%) in HSE06-D3(BJ), 0.28 eV (33%) in rev-vdW-DF2, 0.48 eV (56%) in RPBE. Of 5 differences over 0.3 eV between those cases, r²SCAN+rVV10 had the right sign in 3, and was off by 0.45 eV (55%) on average. One reference was measured in supercritical CO₂, and one is our slope through two measured rates. No barrier of a metal precursor, or on a nitride, was checked. As a rough test of energies, one molecule's ligand exchanges in r²SCAN+rVV10 released this share of a whole cycle's measured heat, which includes the film's condensation: 72% for Al₂O₃. These checks, and any counts of repeated searches, are from calculations in our DFT code, another code. On our DFT code's structures for 81 cases, VASP's barriers and energies differed from that code's by a mean 0.016 eV in r²SCAN+rVV10 (1.4% of their mean size), by 0.009 eV or less in HSE06-D3(BJ) and RPBE (under 1%), and by 0.031 eV in rev-vdW-DF2 (3%). In the 38 quickest of 64 cases that were repeated whole, r²SCAN+rVV10's values differed by a median 0.013 eV (1%). But three of those searches ended with another path or site, and had values up to fourfold, or 1.5 eV, apart. RPBE has no dispersion term, so can put a state that dispersion binds, as it does a large adsorbed molecule, far too high. The methods' agreement is therefore also counted without it. A value “on a cluster” is a hybrid's on the slab, corrected to the named method on a cluster that is cut from it, and so isn't independent of that hybrid's."], "members": [{"member": "one H₂O from the gas, which passes the proton on", "r²SCAN+rVV10": 0.53, "HSE06-D3(BJ)": 0.57, "rev-vdW-DF2": 0.53, "RPBE": 0.67, "ωB97M-V on a cluster": 0.54}, {"member": "one MeNH₂ from the gas, which leaves bound to the hydrogen halide", "note": "Its own record lists a doubt. Its barrier is out of a deeper well, in which a bond has already changed.", "r²SCAN+rVV10": 0.85, "HSE06-D3(BJ)": 0.89, "rev-vdW-DF2": 0.81, "RPBE": 0.98, "ωB97M-V on a cluster": 0.84}, {"member": "one NH₃ from the gas, which leaves bound to the hydrogen halide", "note": "Only a part of the step has a saddle."}, {"member": "one NMe₃ from the gas, which leaves bound to the hydrogen halide", "note": "Other bonds changed too, so its value isn't this step's."}, {"member": "one pyridine from the gas, which leaves bound to the hydrogen halide", "note": "Only a part of the step has a saddle."}], "agreement": {"margin": 0.03, "all methods but RPBE and ωB97M-V on a cluster": {"on_each_member's_sign": {"agree": 2, "disagree": 0}, "on_each_pair's_order": {"agree": 1, "disagree": 0}}, "all methods": {"on_each_member's_sign": {"agree": 2, "disagree": 0}, "on_each_pair's_order": {"agree": 1, "disagree": 0}}, "HSE06-D3(BJ) against r²SCAN+rVV10": {"on_each_member's_sign": {"agree": 2, "disagree": 0}, "on_each_pair's_order": {"agree": 1, "disagree": 0}, "mean_difference": 0.04, "mean_absolute_difference_as_percent_of_the_mean_size": 5.8, "mean_absolute_difference_in_changes_between_members_as_percent_of_their_mean_size": 0.0}, "rev-vdW-DF2 against r²SCAN+rVV10": {"on_each_member's_sign": {"agree": 2, "disagree": 0}, "on_each_pair's_order": {"agree": 1, "disagree": 0}, "mean_difference": -0.02, "mean_absolute_difference_as_percent_of_the_mean_size": 2.9, "mean_absolute_difference_in_changes_between_members_as_percent_of_their_mean_size": 12.5}, "RPBE against r²SCAN+rVV10": {"on_each_member's_sign": {"agree": 2, "disagree": 0}, "on_each_pair's_order": {"agree": 1, "disagree": 0}, "mean_difference": 0.135, "mean_absolute_difference_as_percent_of_the_mean_size": 19.6, "mean_absolute_difference_in_changes_between_members_as_percent_of_their_mean_size": 3.1}, "ωB97M-V on a cluster against r²SCAN+rVV10": {"on_each_member's_sign": {"agree": 2, "disagree": 0}, "on_each_pair's_order": {"agree": 1, "disagree": 0}, "mean_difference": 0.0, "mean_absolute_difference_as_percent_of_the_mean_size": 1.4, "mean_absolute_difference_in_changes_between_members_as_percent_of_their_mean_size": 6.3}}}, {"quantity": "the largest rise on the whole way from the reactants to the products, any desorption included, in eV", "methods_and_checks": ["Plane-wave PAW DFT on slabs in VASP 6.6.1, with no zero-point terms. A learned potential proposed the structures, r²SCAN+rVV10 converged them, and any other method is a single point on those. This sort of step missed our check against measurements. Against 4 measured apparent activation energies, of silanes with silica's OH and of water with Al–CH₃, with zero-point terms added, r²SCAN+rVV10 was off by 0.27 eV on average (31% of their mean size), and too low in 2. On the same structures the error was 0.26 eV (30%) in HSE06-D3(BJ), 0.28 eV (33%) in rev-vdW-DF2, 0.48 eV (56%) in RPBE. Of 5 differences over 0.3 eV between those cases, r²SCAN+rVV10 had the right sign in 3, and was off by 0.45 eV (55%) on average. One reference was measured in supercritical CO₂, and one is our slope through two measured rates. No barrier of a metal precursor, or on a nitride, was checked. As a rough test of energies, one molecule's ligand exchanges in r²SCAN+rVV10 released this share of a whole cycle's measured heat, which includes the film's condensation: 72% for Al₂O₃. These checks, and any counts of repeated searches, are from calculations in our DFT code, another code. On our DFT code's structures for 81 cases, VASP's barriers and energies differed from that code's by a mean 0.016 eV in r²SCAN+rVV10 (1.4% of their mean size), by 0.009 eV or less in HSE06-D3(BJ) and RPBE (under 1%), and by 0.031 eV in rev-vdW-DF2 (3%). In the 38 quickest of 64 cases that were repeated whole, r²SCAN+rVV10's values differed by a median 0.013 eV (1%). But three of those searches ended with another path or site, and had values up to fourfold, or 1.5 eV, apart. RPBE has no dispersion term, so can put a state that dispersion binds, as it does a large adsorbed molecule, far too high. The methods' agreement is therefore also counted without it. A value “on a cluster” is a hybrid's on the slab, corrected to the named method on a cluster that is cut from it, and so isn't independent of that hybrid's."], "members": [{"member": "one H₂O from the gas, which passes the proton on", "r²SCAN+rVV10": 1.02, "HSE06-D3(BJ)": 0.95, "rev-vdW-DF2": 0.94, "RPBE": 0.82, "ωB97M-V on a cluster": 0.87}, {"member": "one MeNH₂ from the gas, which leaves bound to the hydrogen halide", "note": "Its own record lists a doubt. Its barrier is out of a deeper well, in which a bond has already changed.", "r²SCAN+rVV10": 1.64, "HSE06-D3(BJ)": 1.7, "rev-vdW-DF2": 1.59, "RPBE": 0.98, "ωB97M-V on a cluster": 1.78}, {"member": "one NH₃ from the gas, which leaves bound to the hydrogen halide", "r²SCAN+rVV10": 0.82, "HSE06-D3(BJ)": 0.8, "rev-vdW-DF2": 0.79, "RPBE": 0.42, "ωB97M-V on a cluster": 0.85}, {"member": "one NMe₃ from the gas, which leaves bound to the hydrogen halide", "note": "Other bonds changed too, so its value isn't this step's."}, {"member": "one pyridine from the gas, which leaves bound to the hydrogen halide", "note": "Its own record lists a doubt.", "r²SCAN+rVV10": 1.32, "HSE06-D3(BJ)": 1.33, "rev-vdW-DF2": 1.22, "RPBE": 1.05, "ωB97M-V on a cluster": 1.42}], "agreement": {"margin": 0.03, "all methods but RPBE and ωB97M-V on a cluster": {"on_each_member's_sign": {"agree": 4, "disagree": 0}, "on_each_pair's_order": {"agree": 6, "disagree": 0}}, "all methods": {"on_each_member's_sign": {"agree": 4, "disagree": 0}, "on_each_pair's_order": {"agree": 4, "disagree": 1, "too_close_to_tell": 1}}, "HSE06-D3(BJ) against r²SCAN+rVV10": {"on_each_member's_sign": {"agree": 4, "disagree": 0}, "on_each_pair's_order": {"agree": 6, "disagree": 0}, "mean_difference": -0.005, "mean_absolute_difference_as_percent_of_the_mean_size": 3.3, "mean_absolute_difference_in_changes_between_members_as_percent_of_their_mean_size": 15.2}, "rev-vdW-DF2 against r²SCAN+rVV10": {"on_each_member's_sign": {"agree": 4, "disagree": 0}, "on_each_pair's_order": {"agree": 6, "disagree": 0}, "mean_difference": -0.065, "mean_absolute_difference_as_percent_of_the_mean_size": 5.4, "mean_absolute_difference_in_changes_between_members_as_percent_of_their_mean_size": 8.7}, "RPBE against r²SCAN+rVV10": {"on_each_member's_sign": {"agree": 4, "disagree": 0}, "on_each_pair's_order": {"agree": 5, "disagree": 1}, "mean_difference": -0.383, "mean_absolute_difference_as_percent_of_the_mean_size": 31.9, "mean_absolute_difference_in_changes_between_members_as_percent_of_their_mean_size": 54.7}, "ωB97M-V on a cluster against r²SCAN+rVV10": {"on_each_member's_sign": {"agree": 4, "disagree": 0}, "on_each_pair's_order": {"agree": 5, "disagree": 0, "too_close_to_tell": 1}, "mean_difference": 0.03, "mean_absolute_difference_as_percent_of_the_mean_size": 8.8, "mean_absolute_difference_in_changes_between_members_as_percent_of_their_mean_size": 34.1}}}, {"quantity": "the saddle's energy from the gas, in eV"}, {"quantity": "the adsorption energy, in eV", "methods_and_checks": ["Plane-wave PAW DFT on slabs in VASP 6.6.1, with no zero-point terms. A learned potential proposed the structures, r²SCAN+rVV10 converged them, and any other method is a single point on those. This sort of step missed our check against measurements. Against 4 measured apparent activation energies, of silanes with silica's OH and of water with Al–CH₃, with zero-point terms added, r²SCAN+rVV10 was off by 0.27 eV on average (31% of their mean size), and too low in 2. On the same structures the error was 0.26 eV (30%) in HSE06-D3(BJ), 0.28 eV (33%) in rev-vdW-DF2, 0.48 eV (56%) in RPBE. Of 5 differences over 0.3 eV between those cases, r²SCAN+rVV10 had the right sign in 3, and was off by 0.45 eV (55%) on average. One reference was measured in supercritical CO₂, and one is our slope through two measured rates. No barrier of a metal precursor, or on a nitride, was checked. As a rough test of energies, one molecule's ligand exchanges in r²SCAN+rVV10 released this share of a whole cycle's measured heat, which includes the film's condensation: 72% for Al₂O₃. These checks, and any counts of repeated searches, are from calculations in our DFT code, another code. On our DFT code's structures for 81 cases, VASP's barriers and energies differed from that code's by a mean 0.016 eV in r²SCAN+rVV10 (1.4% of their mean size), by 0.009 eV or less in HSE06-D3(BJ) and RPBE (under 1%), and by 0.031 eV in rev-vdW-DF2 (3%). In the 38 quickest of 64 cases that were repeated whole, r²SCAN+rVV10's values differed by a median 0.013 eV (1%). But three of those searches ended with another path or site, and had values up to fourfold, or 1.5 eV, apart. RPBE has no dispersion term, so can put a state that dispersion binds, as it does a large adsorbed molecule, far too high. The methods' agreement is therefore also counted without it. A value “on a cluster” is a hybrid's on the slab, corrected to the named method on a cluster that is cut from it, and so isn't independent of that hybrid's."], "members": [{"member": "one H₂O from the gas, which passes the proton on", "r²SCAN+rVV10": -1.42, "HSE06-D3(BJ)": -1.46, "rev-vdW-DF2": -1.27, "RPBE": 0.14, "ωB97M-V on a cluster": -1.43}, {"member": "one MeNH₂ from the gas, which leaves bound to the hydrogen halide", "note": "Its own record lists a doubt. Its barrier is out of a deeper well, in which a bond has already changed.", "r²SCAN+rVV10": -1.54, "HSE06-D3(BJ)": -1.6, "rev-vdW-DF2": -1.46, "RPBE": 0.03, "ωB97M-V on a cluster": -1.49}, {"member": "one NH₃ from the gas, which leaves bound to the hydrogen halide", "r²SCAN+rVV10": -1.42, "HSE06-D3(BJ)": -1.5, "rev-vdW-DF2": -1.33, "RPBE": 0.05, "ωB97M-V on a cluster": -1.4}, {"member": "one NMe₃ from the gas, which leaves bound to the hydrogen halide", "note": "Its own record lists a doubt. Its barrier is out of a deeper well, in which a bond has already changed.", "r²SCAN+rVV10": -1.52, "HSE06-D3(BJ)": -1.6, "rev-vdW-DF2": -1.44, "RPBE": 0.25, "ωB97M-V on a cluster": -1.52}, {"member": "one pyridine from the gas, which leaves bound to the hydrogen halide", "note": "Its own record lists a doubt.", "r²SCAN+rVV10": -1.65, "HSE06-D3(BJ)": -1.75, "rev-vdW-DF2": -1.55, "RPBE": 0.34, "ωB97M-V on a cluster": -1.65}], "agreement": {"margin": 0.03, "all methods but RPBE and ωB97M-V on a cluster": {"on_each_member's_sign": {"agree": 5, "disagree": 0}, "on_each_pair's_order": {"agree": 8, "disagree": 0, "too_close_to_tell": 2}}, "all methods": {"on_each_member's_sign": {"agree": 0, "disagree": 4, "too_close_to_tell": 1}, "on_each_pair's_order": {"agree": 1, "disagree": 6, "too_close_to_tell": 3}}, "HSE06-D3(BJ) against r²SCAN+rVV10": {"on_each_member's_sign": {"agree": 5, "disagree": 0}, "on_each_pair's_order": {"agree": 8, "disagree": 0, "too_close_to_tell": 2}, "mean_difference": -0.072, "mean_absolute_difference_as_percent_of_the_mean_size": 4.8, "mean_absolute_difference_in_changes_between_members_as_percent_of_their_mean_size": 24.1}, "rev-vdW-DF2 against r²SCAN+rVV10": {"on_each_member's_sign": {"agree": 5, "disagree": 0}, "on_each_pair's_order": {"agree": 8, "disagree": 0, "too_close_to_tell": 2}, "mean_difference": 0.1, "mean_absolute_difference_as_percent_of_the_mean_size": 6.6, "mean_absolute_difference_in_changes_between_members_as_percent_of_their_mean_size": 27.6}, "RPBE against r²SCAN+rVV10": {"on_each_member's_sign": {"agree": 0, "disagree": 4, "too_close_to_tell": 1}, "on_each_pair's_order": {"agree": 1, "disagree": 6, "too_close_to_tell": 3}, "mean_difference": 1.67, "mean_absolute_difference_as_percent_of_the_mean_size": 110.7, "mean_absolute_difference_in_changes_between_members_as_percent_of_their_mean_size": 215.5}, "ωB97M-V on a cluster against r²SCAN+rVV10": {"on_each_member's_sign": {"agree": 5, "disagree": 0}, "on_each_pair's_order": {"agree": 8, "disagree": 0, "too_close_to_tell": 2}, "mean_difference": 0.012, "mean_absolute_difference_as_percent_of_the_mean_size": 1.1, "mean_absolute_difference_in_changes_between_members_as_percent_of_their_mean_size": 24.1}}}, {"quantity": "the reaction energy, in eV", "methods_and_checks": ["Plane-wave PAW DFT on slabs in VASP 6.6.1, with no zero-point terms. A learned potential proposed the structures, r²SCAN+rVV10 converged them, and any other method is a single point on those. This sort of step missed our check against measurements. Against 4 measured apparent activation energies, of silanes with silica's OH and of water with Al–CH₃, with zero-point terms added, r²SCAN+rVV10 was off by 0.27 eV on average (31% of their mean size), and too low in 2. On the same structures the error was 0.26 eV (30%) in HSE06-D3(BJ), 0.28 eV (33%) in rev-vdW-DF2, 0.48 eV (56%) in RPBE. Of 5 differences over 0.3 eV between those cases, r²SCAN+rVV10 had the right sign in 3, and was off by 0.45 eV (55%) on average. One reference was measured in supercritical CO₂, and one is our slope through two measured rates. No barrier of a metal precursor, or on a nitride, was checked. As a rough test of energies, one molecule's ligand exchanges in r²SCAN+rVV10 released this share of a whole cycle's measured heat, which includes the film's condensation: 72% for Al₂O₃. These checks, and any counts of repeated searches, are from calculations in our DFT code, another code. On our DFT code's structures for 81 cases, VASP's barriers and energies differed from that code's by a mean 0.016 eV in r²SCAN+rVV10 (1.4% of their mean size), by 0.009 eV or less in HSE06-D3(BJ) and RPBE (under 1%), and by 0.031 eV in rev-vdW-DF2 (3%). In the 38 quickest of 64 cases that were repeated whole, r²SCAN+rVV10's values differed by a median 0.013 eV (1%). But three of those searches ended with another path or site, and had values up to fourfold, or 1.5 eV, apart. RPBE has no dispersion term, so can put a state that dispersion binds, as it does a large adsorbed molecule, far too high. The methods' agreement is therefore also counted without it. A value “on a cluster” is a hybrid's on the slab, corrected to the named method on a cluster that is cut from it, and so isn't independent of that hybrid's."], "members": [{"member": "one H₂O from the gas, which passes the proton on", "note": "In RPBE another of its products lies lower.", "r²SCAN+rVV10": -0.64, "HSE06-D3(BJ)": -0.76, "rev-vdW-DF2": -0.56, "RPBE": 0.13}, {"member": "one MeNH₂ from the gas, which leaves bound to the hydrogen halide", "note": "Its own record lists a doubt. In RPBE another of its products lies lower. Its barrier is out of a deeper well, in which a bond has already changed.", "r²SCAN+rVV10": -1.27, "HSE06-D3(BJ)": -1.34, "rev-vdW-DF2": -1.15, "RPBE": -0.17}, {"member": "one NH₃ from the gas, which leaves bound to the hydrogen halide", "note": "In RPBE another of its products lies lower.", "r²SCAN+rVV10": -1.15, "HSE06-D3(BJ)": -1.25, "rev-vdW-DF2": -1.04, "RPBE": -0.13}, {"member": "one NMe₃ from the gas, which leaves bound to the hydrogen halide", "note": "Its own record lists a doubt. In RPBE another of its products lies lower. Its barrier is out of a deeper well, in which a bond has already changed.", "r²SCAN+rVV10": -1.46, "HSE06-D3(BJ)": -1.52, "rev-vdW-DF2": -1.3, "RPBE": -0.29}, {"member": "one pyridine from the gas, which leaves bound to the hydrogen halide", "note": "Its own record lists a doubt. In RPBE another of its products lies lower.", "r²SCAN+rVV10": -1.2, "HSE06-D3(BJ)": -1.29, "rev-vdW-DF2": -1.09, "RPBE": -0.14}], "agreement": {"margin": 0.03, "all methods but RPBE": {"on_each_member's_sign": {"agree": 5, "disagree": 0}, "on_each_pair's_order": {"agree": 10, "disagree": 0}}, "all methods": {"on_each_member's_sign": {"agree": 4, "disagree": 1}, "on_each_pair's_order": {"agree": 8, "disagree": 0, "too_close_to_tell": 2}}, "HSE06-D3(BJ) against r²SCAN+rVV10": {"on_each_member's_sign": {"agree": 5, "disagree": 0}, "on_each_pair's_order": {"agree": 10, "disagree": 0}, "mean_difference": -0.088, "mean_absolute_difference_as_percent_of_the_mean_size": 7.7, "mean_absolute_difference_in_changes_between_members_as_percent_of_their_mean_size": 8.5}, "rev-vdW-DF2 against r²SCAN+rVV10": {"on_each_member's_sign": {"agree": 5, "disagree": 0}, "on_each_pair's_order": {"agree": 10, "disagree": 0}, "mean_difference": 0.116, "mean_absolute_difference_as_percent_of_the_mean_size": 10.1, "mean_absolute_difference_in_changes_between_members_as_percent_of_their_mean_size": 9.7}, "RPBE against r²SCAN+rVV10": {"on_each_member's_sign": {"agree": 4, "disagree": 1}, "on_each_pair's_order": {"agree": 8, "disagree": 0, "too_close_to_tell": 2}, "mean_difference": 1.02, "mean_absolute_difference_as_percent_of_the_mean_size": 89.5, "mean_absolute_difference_in_changes_between_members_as_percent_of_their_mean_size": 50.0}}}]}